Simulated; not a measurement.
{"formula": "Nb2CuSn", "space_group": "P4/mmm", "property": "relaxed structure and formation energy", "method": {"name": "r²SCAN", "program": "dft", "known_error": "On alloys and other crystals with few anions or none in our tests, it missed measured formation enthalpies by 0.05 eV per atom and volumes by 1.5% on average. Its competing phases and elements may have used any of our builds. Put on one zero, their energies agreed within 0.13 meV per atom in nine of ten, but about one magnetic run in fifty ended in another state."}, "notes": ["A learned potential took the relaxation's first steps, and DFT finished it. No distortion of lower symmetry was looked for, except any that an order of spins or orbitals brings, so the crystal may be unstable against one.", "The values with spin–orbit coupling rest on a further run, with no atom moved. All the others leave it out.", "The hull is built from a list of measured and predicted phases of these elements, in the same method. Most of those were relaxed by a learned potential and then loosely by DFT, which in a few left the potential's cell as it was.", "In our tests the cohesive energies of 22 transition metals missed by 0.4 eV per atom on average, and a compound carries its elements' errors in proportion.", "The states at the Fermi level are averaged over about 0.1 eV.", "The formation energy is relative to bcc Nb, fcc Cu and grey Sn.", "Our list of phases has no other structure of this formula, so none was compared.", "r²SCAN puts grey tin, the reference for Sn, about 0.1 eV per atom too far below white tin, the metal (against the real difference in Mehl et al., arXiv:2010.07168). So a metal's formation energy can be about 0.1 eV too high for each Sn atom, as our fit to measured intermetallics also finds, with a wide scatter. That changes its energy above the hull only where elemental Sn is a competing phase."], "values": {"formation_energy_eV_per_atom": -0.089, "energy_above_hull_meV_per_atom": 67, "cohesive_energy_eV_per_atom": 5.09, "band_gap_eV": 0.0, "states_at_fermi_level_per_eV_per_atom": 0.42, "unenhanced_sommerfeld_coefficient_mJ_per_K2_per_mol_of_atoms": 0.98, "density_g_per_cm3": 8.91, "volume_Å3_per_atom": 17.15, "magnetic_order": "none", "formation_energy_with_spin_orbit_eV_per_atom": -0.089, "band_gap_with_spin_orbit_eV": 0.0, "states_at_fermi_level_with_spin_orbit_per_eV_per_atom": 0.42, "dimensions_of_bonding": 3, "is_polar": false, "nearest_neighbours_Å": {"Cu–Sn": 2.8, "Nb–Nb": 2.8}, "neighbours": {"Nb": "4 Nb at 2.80 Å, 4 Cu at 2.95 Å and 4 Sn at 2.95 Å [cuboctahedron]", "Cu": "4 Sn at 2.80 Å and 8 Nb at 2.95 Å [cuboctahedron]", "Sn": "4 Cu at 2.80 Å and 8 Nb at 2.95 Å [cuboctahedron]"}, "shortest_distances_of_other_pairs_Å": {"Cu–Cu": 3.95, "Sn–Sn": 3.95}, "lowest_mixture_of_other_formulas": [{"formula": "Nb3Sn", "space_group": "Pm-3n", "share_of_atoms": 0.444, "formation_energy_eV_per_atom": -0.226, "structure_is_from": "the Materials Project"}, {"formula": "Nb6Sn5", "space_group": "Immm", "share_of_atoms": 0.306, "formation_energy_eV_per_atom": -0.183, "structure_is_from": "the Materials Project"}, {"formula": "Cu", "share_of_atoms": 0.25}], "energy_above_that_mixture_meV_per_atom": 67}, "structure": {"cell": {"a": 3.954, "c": 4.387}, "sites": [["Nb", "2e", 0, 0.5, 0.5], ["Cu", "1a", 0, 0, 0], ["Sn", "1c", 0.5, 0.5, 0]], "relaxed_in": "r²SCAN", "before_relaxation": {"source": "a calculated one from the Alexandria database", "space_group": "P4/mmm", "cell": {"a": 3.981, "c": 4.422}, "sites": [["Nb", "2e", 0, 0.5, 0.5], ["Cu", "1a", 0, 0, 0], ["Sn", "1c", 0.5, 0.5, 0]]}}, "notes_on_the_results": {"notes": ["No lower state came from starting with parallel spins."]}, "run_times": {"relaxation_and_ground_state": ["The learned potential PET-MAD, first guess at the structure, which DFT may not use (4 atoms): 12 s on 4 vCPUs (Intel Xeon).", "r²SCAN single point, 4 runs (4 atoms): from 5 s (128 k-points, spin-polarised) to 8 s (490 k-points, spin-polarised, light settings) on 4 vCPUs, summing to 26 s.", "r²SCAN relaxation (4 atoms, 588 k-points, 4 steps): 10 s on 4 vCPUs (AMD EPYC).", "r²SCAN relaxation (4 atoms, 3,042 k-points, 5 steps): 10 s on 16 vCPUs (AMD EPYC).", "r²SCAN single point with band energies (4 atoms, 588 k-points, bands at 273 k-points): 9 s on 4 vCPUs (AMD EPYC).", "r²SCAN single point with density of states (4 atoms, 2,048 k-points): 9 s on 4 vCPUs (AMD EPYC).", "r²SCAN+SOC single point with density of states (4 atoms, 2,048 k-points): 20 s on 16 vCPUs (AMD EPYC).", "Together these used 12 vCPU-minutes."]}}